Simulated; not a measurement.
{"formula": "VNi3", "space_group": "I4/mmm", "property": "electron–phonon coupling and superconductivity", "method": {"name": "Harmonic phonons and their coupling to the electrons by linear response in r²SCAN, without spin–orbit coupling, and then the isotropic Eliashberg equations, with an assumed μ* of 0.13, the conventional value (arXiv:cond-mat/9604124), which we take at the phonons' root mean square energy", "program": "dft", "known_error": "In our tests on 39 superconductors it gave 0.3 to 5.5 times the measured transition temperature, and typically 1.3 times, on 20 its λ was typically 1.5 times the value inferred from experiment, and a few metals that hardly superconduct, or don't, got transitions of up to 12 K."}, "notes": ["The mesh of phonons stands for a supercell 12 Å wide. The electrons' smearing of 0.4 eV, with which the phonons were calculated, can hide a weak charge-density wave. For the sums over the Fermi surface, the phonons and their coupling were interpolated onto a much denser mesh.", "A transition temperature of zero means that none was found down to 0.1 K."], "structure": {"cell": {"a": 3.49, "c": 7.131}, "sites": [["V", "2a", 0, 0, 0], ["Ni", "2b", 0, 0, 0.5], ["Ni", "4d", 0, 0.5, 0.25]], "relaxed_in": "r²SCAN", "starting_structure": "a measured one from the Crystallography Open Database"}, "values": {"electron_phonon_coupling_lambda": 0.19, "lambda_by_the_element_that_moves": {"V": 0.05, "Ni": 0.14}, "three_lowest_branches_share_of_lambda_percent": 26, "most_strongly_coupled_share_of_the_zone_that_gives_half_of_lambda_percent": 43, "superconducting_temperature_K": 0.0, "superconducting_temperature_at_other_mu_star_K": {"0.10": 0, "0.16": 0}, "superconducting_temperature_anisotropic_K": 0.0, "sommerfeld_coefficient_with_phonon_enhancement_mJ_per_K2_per_mol_of_formula_units": 6.1, "states_of_both_spins_at_fermi_level_per_eV_per_atom": 0.54, "plasma_energy_eV": 3.9, "root_mean_square_fermi_speed_1e6_m_per_s": 0.34, "coupling_weighted_logarithmic_mean_phonon_energy_meV": 25, "coupling_weighted_root_mean_square_phonon_energy_meV": 27, "lambda_times_mean_square_phonon_energy_meV2": 140, "phonon_energy_below_which_half_of_lambda_lies_meV": 26, "highest_phonon_energy_meV": 37}, "ground_state": {"method": "r²SCAN", "program": "dft", "energy_above_hull_meV_per_atom": 0, "magnetic_order": "none"}, "notes_on_the_results": {"notes": ["With an eighth of the points on the mesh for the Fermi surface, λ comes out 4% lower. The full mesh's density of states is within 3% of the converged one. The phonons' own mesh wasn't refined. At q = (0.5, 0, 0.5) in the reciprocal axes of the cell that is given, where a distortion would double the primitive cell, the phonons are merely interpolated, so an instability there could be missed."]}, "run_times": {"this_property": ["r²SCAN single point (4 atoms, 200 k-points): 5 s on 4 vCPUs (AMD EPYC).", "r²SCAN relaxation (4 atoms, 864 k-points, 5 steps): 7 s on 4 vCPUs (AMD EPYC).", "r²SCAN relaxation (4 atoms, 4,800 k-points, 4 steps): 10 s on 16 vCPUs (AMD EPYC).", "r²SCAN DFPT electron–phonon coupling with its ground state, Boltzmann resistivity and Eliashberg equations (4 atoms, 864 k-points, 32-point q-mesh, 16,384-point fine k- and q-mesh): 82 min on 16 vCPUs (AMD EPYC).", "Together these used 22 vCPU-hours."]}}